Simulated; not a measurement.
{"property": "capture of carriers at a defect's level", "host": "Hf₀.₅Zr₀.₅O₂ in hafnia's polar orthorhombic form, with Hf and Zr in alternate (001) planes", "formula": "HfZrO4", "space_group": "Pc", "defect": "Ga on a site of Hf next to Ta on a site of Hf", "symbol": "Ga_Hf–Ta_Hf", "level": "(0/-1)", "series": ["Capture at the levels of Ga_Hf–Ta_Hf in Hf₀.₅Zr₀.₅O₂ in hafnia's polar orthorhombic form, with Hf and Zr in alternate (001) planes", "Capture at the (0/-1) level of Ga_Hf in Hf₀.₅Zr₀.₅O₂ in hafnia's polar orthorhombic form, with Hf and Zr in alternate (001) planes, alone and with a neighbouring defect", "Capture at the (0/-1) level of Ta_Hf in Hf₀.₅Zr₀.₅O₂ in hafnia's polar orthorhombic form, with Hf and Zr in alternate (001) planes, alone and with a neighbouring defect"], "method": "Every value is calculated by DFT, and not measured, in our plane-wave PAW DFT code. Each is under its method's name: the screened hybrid HSE06; DD-r²SCAN, which is r²SCAN with a share of 1/ε∞ = 0.205 of unscreened exact exchange; the middle-range hybrid HISS; or plain r²SCAN, whose gap is too narrow. The cell has 144 sites, on r²SCAN's lattice, with one mean-value k-point and smooth cutoffs centred on 510 eV (HSE06 and HISS) and 540 eV (DD-r²SCAN and r²SCAN). Each charge's start came from a search of many sites, shapes and spins in r²SCAN and HSE06, on an earlier build. HSE06 relaxed those starts. To find two states that a downhill path joins, one charge's structure is then given the other charge and relaxed. Each method relaxed both states at those spins, and followed each along the line through the minima, with closed shells kept unpolarised. Lower electronic states were searched for at both minima's structures, and not at the other points. The points take a looser SCF tolerance than the default, which moved a test's energy by under 0.2 meV. Where the carrier leaves its orbital on the defect, the difference of the two curves is extended as a straight line. Levels have Kumagai and Oba's correction (Phys. Rev. B 89, 195205), and count from that method's own band edges. The ions beyond the cell are added, as a second vibration that a point charge displaces, to the relaxation energies, Huang–Rhys factors, light, barriers and cross-sections. Cross-sections follow Alkauskas, Yan and Van de Walle (Phys. Rev. B 90, 075202), on each method's anharmonic curves. All take HSE06's electron–phonon coupling with the bands within 26 meV of the edge, uncorrected for the cell's charge, and a point charge's Sommerfeld factor at HSE06's harmonic mean mass. That analysis is by our own code. There is no spin–orbit coupling, dispersion term, vibrational entropy or narrowing of the gap by vibrations.", "lab_check": {"result": "This kind missed most of the marks that were set before it was compared with measurements. Only its levels passed. The figures are HSE06's, mostly for Si, Ge and GaN, and no gate oxide or silicon nitride was checked.", "levels": "Passed in HSE06 and DD-r²SCAN, and missed in the other two. 55 of 57 were found, and missed by 0.13 eV on average (10% of the gap), and by up to 0.67. DD-r²SCAN's missed by 0.13, HISS's by 0.18 and r²SCAN's by 0.28. Differences within a host missed by 0.14 eV, which is 90% of their mean size, though those over 0.2 eV had the right sign in 93% of pairs. The only three in oxides (Ga₂O₃ and ZnO) were all about 0.4 eV too shallow (34 to 71% of their depth). HSE06's gaps of GaN and AlN are 8% too narrow, and the other hybrids' 5 to 16% too wide. Oxides' gaps may be further off.", "relaxation_energies": "Missed. 20 were too large by 0.17 eV on average (53% of the measured mean), as an offset and not a factor, and the other hybrids' were larger still. In GaN about 0.07 eV of that comes from how the measured ones are defined. Changes within a host were good to 28%, and those over 0.1 eV had the right sign in 96% of pairs. Ten phonon energies were 37% too low, largely as they leave out the ions beyond the cell.", "light": "Missed. All 16 energies were too low, by 0.45 eV on average (17%; DD-r²SCAN's missed by 12% and HISS's by 11%) and by up to 1.3 in ZnO, though changes over 0.2 eV within a host all had the right sign. Ten widths in GaN were within 11% on average, but their order was unreliable.", "cross_sections": "Missed badly. 30 of 44 got a value. The 16 that release under three times their relaxation energy were off by a median factor of 10, and by up to 10⁵. The other 14 were off by a median factor of about 6,000, and by up to 10¹⁰ or more, nearly all too low, as were all 7 at attractive centres.", "barriers": "Missed. The cross-sections' own had a value for only 11, which missed by 0.02 eV on average, or as much as their size. Of the 16 classical barriers on the curves, 8 were under 0.1 eV, and the rest were 0.12 to 2.3 eV. So a high barrier or a small cross-section here doesn't show that the real capture is slow."}, "known_error": "A random sample, of 69 levels of 25 defects, was repeated in HSE06 in a cell about twice as large, at one k-point. In gaps over 2 eV the levels moved by 0.3% of the gap on average, the relaxation energies by 1.5% of their mean and the barriers by 5% of theirs. In narrower gaps those were 1.3%, 7% and 27%, the last mostly in a few cases. Cross-sections typically moved under twofold, but at worst by over 10⁵ (in Ge). By the later, fuller set of those repeats, about one in nine distances between the minima, and one in seven Huang–Rhys factors, moved by 10% or more. Searching 26 crossings in all coordinates changed their barriers by about 20% of their mean, and lowered 5 by over 0.1 eV. In a small cell, VASP's HSE06 repeated 172 sums of the two relaxation energies to 0.3% of their mean in the wider gaps, and to 0.5% in the narrower. In one more it ended in another electronic state, and was 55% higher. A barrier that rests on an extended curve is rough. Searching 61 defects again, with three times the random moves, found a lower state at 7 of their 183 stable charges (4%).", "definitions": "Q is the mass-weighted distance along the straight line from the higher charge's minimum (x = 0) to the lower's (x = 1). A charge's relaxation energy is its energy at the other's structure above its own minimum. Its phonon energy is from the cell's curvature along Q about that minimum, and its Huang–Rhys factor counts the phonons in its relaxation. A barrier on the curves is the least classical energy at which the two states meet, with the carrier at its band's edge. Tunnelling or a crossing off the line can make a real activation energy far lower, and a repulsive centre's field adds to it. Marcus's is (released − λ)²/4λ, for the mean relaxation energy λ, where the two are within twofold. A capture is inverted if it releases more than the final charge's relaxation energy. Light's energies are vertical ones, between the level and that band's edge. They're given where they lie in the gap and both charges keep the carrier on the defect, and don't show that it glows. A width is at half height, for a Gaussian. It takes one vibration along the line for all those in the cell, and so is narrower than they would give wherever soft and stiff ones both take part. A cross-section is for direct capture by many phonons alone, into one final structure, and is the coefficient over √(3kT/m), with the density-of-states mass. It leaves out capture through excited or hydrogen-like states, other vibrations, Auger capture and light, so a real one can be far larger. The carrier is taken to be in its band, though many oxides trap holes by themselves. A host's atom between the sites, with an empty site beside it, has sometimes just swung aside by about 1 Å, with its bonds whole. A small v is a vacancy.", "notes_with_values_in_HSE06_unless_they_name_another_method": ["In this host HSE06 traps a hole with no defect, about 0.35 eV from its band's edge. So a defect binds one only by as much as its level is deeper than that."], "band_gap_eV": {"HSE06": 5.62, "DD-r²SCAN": 6.33, "HISS": 6.49, "r²SCAN": 4.47}, "level_above_valence_band_eV": {"HSE06": 4.94, "DD-r²SCAN": 5.27, "HISS": 5.47, "r²SCAN": 4.2}, "distance_between_the_minima_u½Å": {"HSE06": 1.54, "DD-r²SCAN": 1.57, "HISS": 1.56, "r²SCAN": 1.44}, "longest_move_of_an_atom_Å": {"HSE06": 0.11, "DD-r²SCAN": 0.11, "HISS": 0.12, "r²SCAN": 0.1}, "part_of_each_relaxation_energy_from_ions_beyond_the_cell_eV": 0.29, "states": [{"charge": 0, "net_spin_μB": 0, "structure_in_HSE06": "One Ga lies on a 7-fold site of Hf, with 6 O at 1.94 to 2.26 Å. One Ta lies on a 7-fold site of Hf, with 7 O at 1.93 to 2.26 Å. Those two atoms are 3.70 Å apart.", "relaxation_energy_eV": {"HSE06": 0.92, "DD-r²SCAN": 0.97, "HISS": 1.03, "r²SCAN": 0.79}, "phonon_energy_meV": {"HSE06": 48, "DD-r²SCAN": 49, "HISS": 51, "r²SCAN": 46}, "Huang_Rhys_factor": {"HSE06": 17.0, "DD-r²SCAN": 17.0, "HISS": 18.0, "r²SCAN": 15.0}}, {"charge": -1, "net_spin_μB": 1, "structure_in_HSE06": "One Ga lies on a 7-fold site of Hf, with 6 O at 1.94 to 2.24 Å. One Ta lies on a 7-fold site of Hf, with 7 O at 1.98 to 2.33 Å. Those two atoms are 3.69 Å apart.", "relaxation_is_a_rough_one_from_an_extended_curve_in": "r²SCAN", "relaxation_energy_eV": {"HSE06": 0.84, "DD-r²SCAN": 0.91, "HISS": 0.99, "r²SCAN": 0.7}, "phonon_energy_meV": {"HSE06": 46, "DD-r²SCAN": 47, "HISS": 50, "r²SCAN": 42}, "Huang_Rhys_factor": {"HSE06": 15.0, "DD-r²SCAN": 17.0, "HISS": 18.0, "r²SCAN": 13.0}}], "electron_capture": {"reaction": "Ga_Hf–Ta_Hf(0) + e⁻ → Ga_Hf–Ta_Hf(-1)", "centre": "neutral", "energy_released_eV": {"HSE06": 0.68, "DD-r²SCAN": 1.06, "HISS": 1.03, "r²SCAN": 0.26}, "barrier_rests_on_an_extended_curve_in": "DD-r²SCAN and r²SCAN", "barrier_on_the_curves_eV": {"HSE06": 0.01, "DD-r²SCAN": 0.01, "HISS": 0.0, "r²SCAN": 0.07}, "Marcus's_barrier_eV": {"HSE06": 0.01, "DD-r²SCAN": 0.0, "HISS": 0.0, "r²SCAN": 0.08}, "emitted_light_eV": {"DD-r²SCAN": 0.15}, "absorbed_light_that_frees_the_carrier_eV": {"HSE06": 1.6, "DD-r²SCAN": 2.03, "HISS": 2.06, "r²SCAN": 1.06}, "direct_multiphonon_cross_section_at_300_K_cm²": {"HSE06": 9.4e-15, "DD-r²SCAN": 1.1e-14, "HISS": 1.2e-14, "r²SCAN": 8.7e-16}, "its_range_among_the_hybrids_in_decades": 0.1, "in_HSE06": {"coupling_eV_per_u½Å": 0.042, "coupling_taken_at": "Ga_Hf–Ta_Hf(-1)", "Sommerfeld_factor_at_300_K": 1.0, "coefficient_at_300_K_cm³_per_s": 8.1e-08, "cross_section_cm²": {"150 K": 1.4e-14, "450 K": 7e-15}, "its_activation_energy_near_300_K_eV": -0.02}}, "hole_capture": {"reaction": "Ga_Hf–Ta_Hf(-1) + h⁺ → Ga_Hf–Ta_Hf(0)", "centre": "attractive", "energy_released_eV": {"HSE06": 4.94, "DD-r²SCAN": 5.27, "HISS": 5.47, "r²SCAN": 4.2}, "barrier_on_the_curves_eV": {"HSE06": "over 2.5", "DD-r²SCAN": "over 2.5", "HISS": "over 2.5", "r²SCAN": "over 2.5"}, "Marcus's_barrier_eV": {"HSE06": "over 2.5", "DD-r²SCAN": "over 2.5", "HISS": "over 2.5", "r²SCAN": "over 2.5"}, "emitted_light_eV": {"HSE06": 4.02, "DD-r²SCAN": 4.3, "HISS": 4.44, "r²SCAN": 3.41}, "its_width_at_0_K_eV": {"HSE06": 0.55, "DD-r²SCAN": 0.56, "HISS": 0.58, "r²SCAN": 0.52}, "absorbed_light_that_frees_the_carrier_eV": {"DD-r²SCAN": 6.18, "HISS": 6.46}, "doubts_on_the_cross_section": "In HSE06 the capture releases over three times its relaxation energy, where one vibration gives far too little, and other routes usually take over. An attractive centre often captures much faster through its hydrogen-like states.", "direct_multiphonon_cross_section_at_300_K_cm²": {"HSE06": "under 1e-24", "DD-r²SCAN": "under 1e-24", "HISS": "under 1e-24", "r²SCAN": "under 1e-24"}, "in_HSE06": {"coupling_eV_per_u½Å": 0.013, "coupling_taken_at": "Ga_Hf–Ta_Hf(0)", "Sommerfeld_factor_at_300_K": 9.0}}, "agreement_between_methods": {"the_level_lies": {"in the gap's upper half": "HSE06, DD-r²SCAN, HISS and r²SCAN"}, "the_lower_barrier_on_the_curves_is": {"the electron's": "HSE06, DD-r²SCAN, HISS and r²SCAN"}, "the_electron's_capture_is": {"not inverted": "HSE06 and r²SCAN", "inverted": "DD-r²SCAN and HISS"}, "the_hole's_capture_is": {"inverted": "HSE06, DD-r²SCAN, HISS and r²SCAN"}, "range_of_λ_among_the_hybrids_as_percent_of_its_mean": 14}, "atoms_in_HSE06": {"orbital_that_takes_the_carrier": "By Löwdin's projections at x = 0.5 and one k-point, which can make like atoms differ, it has 68% on Ta1 (mostly d), and 3% on the half of the atoms that is furthest from the defect.", "bonds_and_near_distances_that_change_most_Å_from_0_to_-1": ["Zr2–O1 2.245 → 2.122", "O5–Zr3 2.381 → 2.260", "O1–Ta1 1.926 → 2.039", "Zr1–O8 2.385 → 2.289", "O5–Ta1 2.028 → 2.111", "Hf1–O1 2.240 → 2.160"], "columns": "atom | place at x = 0, in Å from the defect's middle | move to x = 1, in Å | moments at x = 0 and 1, in μB | Bader charges likewise", "nearest_atoms": ["Ga1 | 1.38 1.24 0.07 | -0.01 0.00 0.01 | 0.00 0.00 | 2.04 2.04", "Ta1 | -1.38 -1.24 -0.07 | 0.01 -0.01 0.03 | 0.00 0.71 | 3.11 2.69", "O1 | -2.24 -2.82 -0.74 | -0.05 -0.07 -0.07 | 0.00 0.03 | -1.33 -1.37", "O2 | -0.57 -0.13 -1.42 | 0.03 0.00 -0.02 | 0.00 0.02 | -1.29 -1.31", "O3 | 0.36 2.66 -0.77 | 0.00 0.01 0.01 | 0.00 0.00 | -1.36 -1.36", "O4 | 1.80 2.11 1.77 | 0.01 0.01 0.01 | 0.00 0.00 | -1.35 -1.35", "O5 | -2.66 -0.28 1.17 | -0.09 0.00 0.06 | 0.00 0.03 | -1.36 -1.38", "O6 | 2.99 2.17 -0.78 | 0.00 -0.01 0.01 | 0.00 0.00 | -1.36 -1.36", "O7 | -0.86 -2.20 1.68 | 0.01 0.01 0.04 | 0.00 0.01 | -1.35 -1.36", "O8 | -0.05 0.13 1.04 | -0.02 0.07 0.07 | 0.00 0.03 | -1.34 -1.35", "O9 | 2.17 -0.14 -1.25 | 0.01 -0.01 0.00 | 0.00 0.00 | -1.37 -1.37", "O10 | 0.32 -2.26 -0.72 | 0.01 -0.06 -0.07 | 0.00 0.02 | -1.35 -1.36", "O11 | 2.57 -0.25 1.27 | -0.01 0.01 -0.01 | 0.00 0.00 | -1.36 -1.36", "O12 | -3.03 -0.28 -1.27 | -0.01 0.04 -0.02 | 0.00 0.01 | -1.36 -1.36", "Zr1 | -1.68 1.12 2.47 | -0.01 -0.02 -0.02 | 0.00 0.02 | 2.74 2.73", "Zr2 | -1.68 -3.94 -2.60 | -0.01 0.03 0.03 | 0.00 0.02 | 2.74 2.73", "Hf1 | -4.03 -3.96 -0.01 | 0.03 0.01 -0.02 | 0.00 0.01 | 2.78 2.78", "Zr3 | -4.34 -1.28 2.53 | 0.01 0.02 -0.02 | 0.00 0.01 | 2.74 2.73"]}, "curves_in_HSE06": {"columns": "x | Q in u½Å | the cell's energy in eV above its own minimum, of Ga_Hf–Ta_Hf(0) | of Ga_Hf–Ta_Hf(-1). Brackets mark a point that the curve leaves out, as one charge's electrons are changing their state there or before it, and a dash one that wasn't obtained.", "points": ["-1.91 | -2.93 | 2.614 | –", "-1.42 | -2.18 | 1.411 | –", "-0.94 | -1.45 | 0.608 | –", "-0.46 | -0.71 | 0.144 | (0.836)", "0.00 | 0.00 | 0.000 | 0.552", "0.25 | 0.38 | 0.041 | 0.322", "0.50 | 0.77 | 0.161 | 0.146", "0.75 | 1.15 | 0.361 | 0.037", "1.00 | 1.54 | 0.637 | 0.000", "1.49 | 2.29 | 1.396 | 0.145", "1.99 | 3.06 | 2.478 | 0.606", "2.49 | 3.84 | 3.889 | 1.407", "3.02 | 4.64 | 5.696 | 2.609"]}, "host_crystal": {"primitive_cell_Å": ["0.0000 5.0511 0.0000", "-0.0077 0.0000 5.0781", "5.2654 0.0000 -0.0080"], "supercell_matrix": [[-2, 1, -1], [1, -2, -1], [-1, -2, 1]], "nearest_image_Å": 12.5, "means_over_directions_in_r²SCAN": {"optical_permittivity": 4.88, "static_permittivity": 23.6, "mean_longitudinal_optical_phonon_meV": 83}, "masses_of_one_band_and_valley_in_HSE06": {"electron": {"density_of_states": 1.8, "harmonic_mean": 1.8}, "hole": {"density_of_states": 2.5, "harmonic_mean": 1.7}}}, "run_times": ["HSE06 relaxation and search for lower electronic states in our DFT code, 3 runs (144 atoms): 32 to 44 s each on one H100.", "HSE06 in our DFT code: both charges' relaxations, the points of both curves, and the searches for lower electronic states (144 atoms): 371 s on one H100.", "HSE06 relaxation of the perfect supercell, and band edges in the primitive cell, in our DFT code (144 atoms): 24 s on one H200.", "HSE06 electron–phonon couplings with the band edges in our DFT code (144 atoms): 169 s on one H100.", "DD-r²SCAN in our DFT code: both charges' relaxations, the points of both curves, and the searches for lower electronic states (144 atoms): 385 s on one H100.", "DD-r²SCAN relaxation of the perfect supercell, and band edges in the primitive cell, in our DFT code (144 atoms): 24 s on one H200.", "HISS in our DFT code: both charges' relaxations, the points of both curves, and the searches for lower electronic states (144 atoms): 384 s on one H100.", "HISS relaxation of the perfect supercell, and band edges in the primitive cell, in our DFT code (144 atoms): 34 s on one H200.", "r²SCAN in our DFT code: both charges' relaxations, the points of both curves, and the searches for lower electronic states (144 atoms): 1,015 s on 32 vCPUs (Intel Xeon 6975P-C).", "r²SCAN relaxation of the perfect supercell, and band edges in the primitive cell, in our DFT code (144 atoms): 17 s on 32 vCPUs (AMD EPYC)."]}